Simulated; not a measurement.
{"formula": "Cu2Ge3O8", "space_group": "C2/m", "property": "band gap", "method": {"name": "HSE06, without phonons or spin–orbit coupling", "program": "dft", "known_error": "In our tests on nine magnetic oxides of copper, HSE06's gap was always wider than the measured one, by 1.4 eV on average."}, "notes": ["Whether the gap is direct is judged in the zone of the magnetic cell, which is twice as large as the crystal's primitive cell and folds its bands.", "Excitations within a partly filled d shell can absorb light far below this gap.", "The remaining notes are on the crystal's structure and ground state.", "r²SCAN can choose the wrong magnetic order, or give one to a crystal that really has none."], "structure": {"cell": {"a": 9.783, "b": 5.63, "c": 4.956, "beta": 101.15}, "sites": [["Cu", "4i", 0.2806, 0, 0.9314], ["Ge", "2a", 0, 0, 0], ["Ge", "4h", 0, 0.2616, 0.5], ["O", "4i", 0.0962, 0, 0.3633], ["O", "4i", 0.3954, 0, 0.6084], ["O", "8j", 0.1169, 0.2269, 0.868]], "relaxed_in": "r²SCAN", "starting_structure": "a calculated one from the Alexandria database"}, "values": {"band_gap_eV": 3.75, "gap_type": "indirect, but nearly direct", "least_direct_gap_eV": 3.76, "sizes_of_the_largest_moments_within_atomic_spheres_μB": {"Cu": 0.78, "O": 0.1}}, "ground_state": {"method": "r²SCAN", "program": "dft", "energy_above_hull_meV_per_atom": 81, "band_gap_eV": 1.03, "magnetic_order": "antiferromagnetic"}, "run_times": {"this_property": ["HSE06 single point with band energies (26 atoms, 32 k-points, bands at 5 k-points, spin-polarised): 98 s on 16 vCPUs (AMD EPYC)."]}}